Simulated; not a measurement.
{"formula": "Cs2CdSn3Se8", "space_group": "P2_12_12_1", "property": "relaxed structure and ground state", "method": {"name": "r²SCAN+D3", "program": "dft", "in_general": "The crystal is relaxed with density functional theory in a plane-wave PAW code, using r²SCAN+D3, with spin. That is r²SCAN, a meta-GGA functional, with the D3(BJ) correction for dispersion forces. DFT starts from a learned potential's guess (PET-MAD or PET-OMat) where that lies near the starting structure, and from the starting structure too where the guess goes far. A few collinear magnetic orders are tried wherever a moment survives, and the relaxation keeps the starting symmetry unless such an order lowers it. All this is at 0 K, for perfectly ordered crystals, without zero-point energy, spin–orbit coupling or a Hubbard U. D3 adds an attraction between pairs of atoms, whose strength goes by their elements and their numbers of neighbours. It is used with Becke–Johnson damping and without its three-body term. D4 has one, but its pair terms differ too, since they depend on charges and have other fitted numbers. In the binding between layers, chains or molecules, that difference outweighed the triples in about half of 38 crystals that we compared. For some elements the pairs' strength can change abruptly with the number of neighbours, which put steps of up to 75 meV per atom in the energies of their measured crystals as we scaled the cells. Such steps turned up with Cr, Mn, Fe, Co, Ni, Ge, Mo, Tc, Ru, Pd, In, Sn, W, Re, Tl and Pb, though seldom with some of them."}, "notes": ["The dispersion term of r²SCAN+D3 can change abruptly with an atom's number of neighbours. As we scaled measured crystals' cells, this put steps of up to 6 meV per atom in the energies of some with Sn. We didn't check this crystal or its elements' references for such a step. One could make its cell and energy wrong."], "structure": {"cell": {"a": 7.98, "b": 12.746, "c": 18.593}, "sites": [["Cs", "4a", 0.2441, 0.1859, 0.1564], ["Cs", "4a", 0.2492, 0.8773, 0.0502], ["Cd", "4a", 0.0176, 0.9977, 0.3461], ["Sn", "4a", 0.0088, 0.479, 0.6534], ["Sn", "4a", 0.2338, 0.4272, 0.9844], ["Sn", "4a", 0.2387, 0.4439, 0.3227], ["Se", "4a", 0.0074, 0.115, 0.9502], ["Se", "4a", 0.0134, 0.1064, 0.7381], ["Se", "4a", 0.0246, 0.8755, 0.2302], ["Se", "4a", 0.0332, 0.8698, 0.4592], ["Se", "4a", 0.2351, 0.6314, 0.1584], ["Se", "4a", 0.2355, 0.6239, 0.9533], ["Se", "4a", 0.24, 0.8609, 0.8506], ["Se", "4a", 0.2407, 0.6408, 0.3549]], "relaxed_in": "r²SCAN+D3", "starting_structure": "a measured one from the Crystallography Open Database", "before_relaxation": {"space_group": "P2_12_12_1", "cell": {"a": 7.934, "b": 12.734, "c": 18.539}, "sites": [["Cs", "4a", 0.2448, 0.1832, 0.1571], ["Cs", "4a", 0.2498, 0.8736, 0.0512], ["Cd", "4a", 0.0209, 0.9972, 0.3468], ["Sn", "4a", 0.01, 0.4796, 0.6529], ["Sn", "4a", 0.2336, 0.427, 0.9847], ["Sn", "4a", 0.2373, 0.4468, 0.3217], ["Se", "4a", 0.0069, 0.115, 0.9499], ["Se", "4a", 0.0128, 0.1049, 0.7381], ["Se", "4a", 0.0255, 0.8781, 0.2302], ["Se", "4a", 0.0344, 0.8698, 0.4599], ["Se", "4a", 0.2333, 0.6292, 0.1587], ["Se", "4a", 0.2357, 0.6217, 0.9516], ["Se", "4a", 0.2375, 0.8613, 0.8516], ["Se", "4a", 0.241, 0.6423, 0.3559]]}}, "values": {"volume_Å3_per_atom": 33.77, "density_g_per_cm3": 4.8, "formation_energy_eV_per_atom": -0.792, "band_gap_eV": 1.59, "least_direct_gap_eV": 1.59, "magnetic_order": "none"}, "measured": ["Measured at an unlisted temperature: a = 7.934 Å, b = 12.734 Å and c = 18.539 Å (Morris et al., Chemistry of Materials, 2013; COD 4001813). The relaxed volume is 1.0% larger. In the measured cell, the relaxed fractional coordinates put every atom within 0.06 Å of its measured place."], "notes_on_the_results": {"notes": ["Relaxed Cs₂CdSn₃Se₈: space group P2_12_12_1, 56 atoms in the primitive cell, 33.77 Å³ per atom, 4.80 g/cm³", "Neighbours: Cs1 has 11 Se at 3.66 to 4.54 Å, 1 Cs at 4.40 Å, 4 Sn at 4.44 to 4.70 Å and 1 Cd at 4.49 Å [1 more Se at 5.19 Å]. Cs2 has 9 Se at 3.70 to 4.10 Å. Cd has 4 Se (2 at 2.64 and 2 at 2.66 Å) [CdSe₄ tetrahedron, angles 97 to 117°]. Sn1, Sn2 and Sn3 have 4 Se at 2.48 to 2.60 Å [SnSe₄ tetrahedron, angles 96 to 118°]. Se1 and Se6 have 2 Sn at 2.56 to 2.59 Å (83 to 100° apart) and 3 Cs at 3.70 to 4.37 Å. Se2 has 2 Sn at 2.55 and 2.60 Å (97° apart) and 3 Cs (1 at 3.93, 1 at 3.98 and 1 at 4.46 Å). Se3 has 1 Sn at 2.48 Å, 1 Cd at 2.66 Å (Sn–Se–Cd 96°) and 3 Cs (1 at 3.80, 1 at 3.86 and 1 at 4.54 Å). Se4 has 1 Sn at 2.48 Å, 1 Cd at 2.66 Å (Sn–Se–Cd 96°) and 3 Cs (1 at 3.88, 1 at 4.03 and 1 at 4.14 Å). Se5 has 1 Sn at 2.48 Å, 1 Cd at 2.64 Å (Sn–Se–Cd 105°) and 1 Cs at 3.73 Å. Se7 has 1 Sn at 2.49 Å, 1 Cd at 2.64 Å (Sn–Se–Cd 100°) and 2 Cs at 3.66 and 3.72 Å. Se8 has 2 Sn at 2.57 and 2.58 Å (84° apart) and 2 Cs at 3.92 and 4.16 Å. The shortest Sn–Sn distance is 3.43 Å and Cd–Sn 3.81 Å.", "Formation energy: −0.792 eV per atom, from bcc Cs (space group Im-3m), hcp Cd (space group P6_3/mmc), grey Sn (space group Fd-3m) and trigonal Se (space group P3_121).", "Magnetism: no moments survive from a start with parallel spins.", "Band gap (r²SCAN+D3): 1.59 eV, direct, at Γ."]}, "run_times": {"this_calculation": ["The learned potential PET-MAD, first guess at the structure, which DFT may not use (56 atoms): 19 s on 4 vCPUs (AMD EPYC).", "r²SCAN+D3 single point, 2 runs (56 atoms): 46 s (6 k-points, spin-polarised) and 4.9 min (24 k-points) on 16 vCPUs.", "r²SCAN+D3 relaxation (56 atoms, 6 k-points, 7 steps): 1.8 min on 16 vCPUs (Intel Xeon).", "r²SCAN+D3 single point with band energies, 3 runs (56 atoms, 6 k-points): from 83 s (bands at 8 k-points) to 5.2 min (bands at 27 k-points) on 16 vCPUs, summing to 8.7 min.", "s-dftd3, D3 dispersion energies at several volumes (56 atoms): 2 s on 4 vCPUs (AMD EPYC).", "Together these used 4.3 vCPU-hours."]}}